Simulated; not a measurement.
{"formula": "ZrCr2", "space_group": "I4_1/amd", "property": "the thermal expansion, the Grüneisen parameter, and the volume and bulk modulus when warm", "method": {"name": "quasi-harmonic phonons, starting from the crystal as relaxed in r²SCAN", "program": "The DFT code; the learned potential PET-OMat", "settings": {"functional": "r2SCAN", "axes": false}, "run_in": "r²SCAN", "by_quantity": ["bulk modulus: r²SCAN, Reuss's bound at 300 K", "Grüneisen parameter: r²SCAN, quasi-harmonic to first order, at 300 K", "heat capacity: r²SCAN, quasi-harmonic to first order, at constant pressure, with the electrons' part, if any, at 300 K", "linear thermal expansion: r²SCAN, quasi-harmonic to first order, at 300 K; a mean over directions", "mean linear thermal expansion: r²SCAN, quasi-harmonic to first order; a mean over directions"], "in_general": "Phonons at a few wavevectors are calculated with the crystal pulled and pushed, after relaxing it in the chosen functional. Grüneisen's relation gives the expansion, at the volume of 0 K. Further anharmonicity and magnetic disorder are left out. For 50 simple crystals at 300 K, PBEsol and r²SCAN were typically 5–10% off measurement, and one time in ten a quarter off (Adachi, 2009; Corruccini and Gniewek, 1961; others). The DFT code gives the forces and stresses. Our own scripts take the compliance and the phonons by finite differences, and sum over the modes. Learned potentials, on structures that they relaxed, usually guide the choice of wavevectors and swelling.", "caveats": ["Learned potentials only chose its wavevectors and screened its stability.", "This first-order formula was chosen here over the full quasi-harmonic one because it matched measured expansions better, and this crystal may have been among those compared."]}, "structure": {"origin_choice": 2, "cell": {"a": 5.372, "c": 6.942}, "sites": [["Zr", "4a", 0, 0.75, 0.125], ["Cr", "8d", 0, 0, 0.5]], "relaxed_in": "r²SCAN", "starting_structure": "a measured one from the Crystallography Open Database"}, "values": {"mean_linear_thermal_expansion_at_300_K_by_r²SCAN_in_10⁻⁶/K": 14.4, "mean_linear_thermal_expansion_from_300_to_1000_K_by_r²SCAN_in_10⁻⁶/K": 15.1, "mean_Grüneisen_parameter_at_300_K_by_r²SCAN": 1.48, "thermal_pressure_coefficient_at_300_K_by_r²SCAN_in_MPa/K": 3.51, "Reuss_bulk_modulus_at_300_K_by_r²SCAN_in_GPa": "79.8 (and 81.7 at 0 K without vibrations)", "heat_capacity_at_constant_pressure_at_300_K_by_r²SCAN_in_J/(K·mol_of_atoms)": 24.5, "volume_at_300_K_with_vibrations_by_r²SCAN_in_Å³_per_atom": "16.94 (and 16.70 without them)", "mean_linear_thermal_expansion_at_300_K_in_the_full_quasi-harmonic_approximation_by_r²SCAN_in_10⁻⁶/K": 15.1, "share_of_the_positive_part_of_the_expansion_at_300_K_that_modes_with_a_negative_Grüneisen_parameter_cancel_by_r²SCAN_in_%": 0}, "notes_on_the_results": {"notes": ["Thermal expansion, quasi-harmonic to first order, in the DFT code with r²SCAN. The phonons are frozen waves at 3 special wavevectors, in supercells of up to 24 atoms, with the crystal pulled and pushed by up to 0.8%. As a check, a set that samples the zone more coarsely (3 special wavevectors, in supercells of up to 12 atoms) gives a mean coefficient of 14.9 × 10⁻⁶/K and a mean Grüneisen parameter of 1.52. Both sets were chosen by the learned potential PET-OMat, which gives 8.1 × 10⁻⁶/K for the mean coefficient, on a structure that the potential relaxed and DFT didn't.", "At 300 K the mean linear coefficient is 14.4 × 10⁻⁶/K. The mean coefficient is 9.6 at 100 K, 13.5 at 200 K, 14.8 at 400 K, 15.0 at 500 K, 15.2 at 700 K and 15.3 at 1000 K, and averages 15.1 from 300 to 1000 K. By 1300 K its mean length has changed by over 1.7%, beyond which this first-order theory isn't trusted. At face value, and if the crystal stays solid, it gives 15.4 at 1300 K. The modes and the stiffness are kept as at 0 K, so a real crystal's coefficient usually rises further when hot.", "At 300 K the coefficient is the mean Grüneisen parameter, 1.48, times the heat capacity, 2.38 J/(K cm³), over three times the bulk modulus, 81.0 GPa by Reuss's bound, all at the volume that zero-point motion gives at 0 K. The first two multiply to the thermal pressure coefficient, by which the pressure rises at fixed volume: 3.51 MPa/K. The full quasi-harmonic approximation, which lets the crystal soften as it swells and here, as a simplification, takes each frequency as a straight line in the strain, gives 15.1 × 10⁻⁶/K, which is no surer.", "The lowest third of the modes, at 117 cm⁻¹ on average and with 66% of their kinetic energy on Zr, have a Grüneisen parameter of 1.61, and add 5.3 × 10⁻⁶/K to the mean coefficient. For the middle third (172 cm⁻¹, 74% on Cr) those are 1.60 and 5.1, and for the highest (229 cm⁻¹, 92% on Cr) 1.30 and 4.0. In the coarser set of wavevectors the parameters differ from these by up to 0.25, and the frequencies by up to 2%. No mode at these wavevectors has a negative Grüneisen parameter.", "Zero-point motion changes the static crystal's volume by +0.55%, and warming to 300 K by a further +0.91%, which makes 16.94 Å³ per atom. That takes the bulk modulus from the static crystal's 81.7 GPa to 79.8. The heat capacity at 300 K is 24.0 J/(K·mol of atoms) at constant volume, and 24.5 at constant pressure. Of each, 0.6 is the electrons'.", "The calculated modes' frequencies follow, in cm⁻¹ at the volume of 0 K, with each one's Grüneisen parameter under an even pressure in brackets. At q = (1/4, 1/4, 0), which stands for 25.0% of the zone: 57 (1.26), 67 (0.55), 96 (1.41), 140 (1.80), 147 (2.02), 148 (2.20), 149 (1.48), 163 (1.69), 164 (1.81), 180 (1.36), 187 (1.47), 190 (1.64), 193 (1.85), 204 (1.41), 214 (1.32), 222 (1.29), 257 (0.93), 297 (1.14). At q = (1/4, 1/4, 1/2), which stands for 50.0% of the zone: 84 (1.90), 86 (1.34), 125 (1.92), 130 (1.41), 141 (1.79), 142 (1.44), 143 (1.68), 163 (1.64), 164 (1.37), 181 (1.74), 188 (1.55), 191 (1.59), 195 (1.69), 204 (1.59), 210 (1.16), 214 (1.52), 262 (0.76), 289 (1.09). At q = (3/4, 1/4, 0), which stands for 25.0% of the zone: 2 × 107 (2.37), 2 × 131 (1.43), 2 × 136 (1.50), 2 × 149 (1.28), 2 × 179 (1.81), 2 × 186 (1.41), 2 × 190 (1.61), 2 × 209 (1.30), 2 × 277 (0.86). Here q is in the reciprocal axes of the conventional cell.", "In DFT the crystal is stable at the wavevectors that were calculated, near the volume that zero-point motion gives it, and hasn't been tested elsewhere. The electrons are smeared by 0.25 eV, which can hide an instability that comes from states near the Fermi level. The crystal is stable throughout the zone in the learned potential PET-OMat, on a structure that the potential relaxed and DFT didn't. Left out are defects, melting and other changes of phase, and any anharmonicity beyond the modes' shift with strain. The spins keep their order at 0 K, so what its loss does to the volume, which makes Invar and other magnets shrink, is left out too."]}, "run_times": {"this_calculation": ["The learned potential PET-OMat, relaxation, and quasi-harmonic phonons in supercells (6-atom unit cell): 32 s on 4 vCPUs (Intel Xeon).", "r²SCAN single point, 54 runs (spin-polarised): from 11 s (6 atoms, 10×10×10 k-mesh) to 3.1 min (24 atoms, 80 k-points) on 16 vCPUs, summing to 46 min.", "Together these used 12 vCPU-hours."]}}